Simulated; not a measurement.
{"formula": "YHf2B6", "space_group": "P6/mmm", "property": "plasma frequency and Fermi velocity", "method": {"name": "r²SCAN", "program": "The DFT code and BoltzTraP2 26.3.1", "known_error": "In our tests on 28 metals, its plasma frequencies missed the measured ones by 13% in the median and were mostly too high, most of all in the magnets Fe and FeSn, at 1.7 and 2.6 times the measured."}, "notes": ["BoltzTraP2 interpolated the bands from 190 irreducible k-points. The sums over the Fermi surface are at 300 K, without spin–orbit coupling. The plasma frequency is Drude's, unscreened. All electrons are taken to have one mean free path λ, which isn't calculated. Correlations that make electrons heavier are left out."], "values": {"plasma_frequency_eV": 5.33, "rms_fermi_velocity_1e5_m_per_s": 8.72, "resistivity_times_mean_free_path_1e-16_ohm_m2": 15.2, "lowest_plasma_frequency_eV": 5.08, "highest_plasma_frequency_eV": 5.46, "resistivity_times_mean_free_path_along_best_axis_1e-16_ohm_m2": 14.2, "resistivity_times_mean_free_path_along_worst_axis_1e-16_ohm_m2": 17.5}, "structure": {"cell": {"a": 5.527, "c": 3.595}, "sites": [["Y", "1a", 0, 0, 0], ["Hf", "2c", "1/3", "2/3", 0], ["B", "6k", 0.3384, 0, 0.5]], "relaxed_in": "r²SCAN", "starting_structure": "a calculated one from the Alexandria database"}, "ground_state": {"method": "r²SCAN", "program": "dft", "energy_above_hull_meV_per_atom": 33, "magnetic_order": "none"}, "notes_on_the_results": {"notes": ["The plasma frequency is 5.46 eV in the ab plane and 5.08 along c, with a root mean square of 5.33. On their own k-mesh, these sums have 0.15 states per eV and atom at the Fermi level.", "The resistivity times λ is 14.2 × 10⁻¹⁶ Ω m² in the ab plane and 17.5 along c, with a harmonic mean of 15.2."]}, "run_times": {"this_property": ["r²SCAN single point with band energies, 2 runs (9 atoms, 539 k-points): 11 s (bands at 84 k-points) and 12 s (bands at 190 k-points) on 4 vCPUs (AMD EPYC).", "r²SCAN single point with band energies (9 atoms, 539 k-points, bands at 320 k-points): 6 s on 16 vCPUs (AMD EPYC).", "BoltzTraP2, band interpolation and Boltzmann transport, 2 runs (9 atoms): 6 s (3 bands, 84 irreducible k-points) and 7 s (4 bands, 190 irreducible k-points) on 4 vCPUs (AMD EPYC).", "Together these used 4.0 vCPU-minutes."]}}